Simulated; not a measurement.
{"material": "P4/mmm MnPt(110) on P-3m1 SiTe₂(10-10)", "family": "joints between two conductors", "design": {"substrate": "SiTe2", "film": "MnPt", "fit": 1}, "method": "One abrupt interface between two stoichiometric slabs in vacuum, at 0 K, with the film strained to the substrate. Indices are on the axes of each space group's standard setting. Each crystal was relaxed beforehand in r²SCAN+rVV10 in VASP. The learned potential PET-MAD ranked its faces and endings, and with D3 chose the arrangement, and but for magnetic metals and some other magnets set the film's thinning and inner displacements and each slab's far face, which DFT holds as they are. r²SCAN+rVV10 in our DFT code (PAW, 480 eV, dipole correction) relaxed up to 6 Å on each side of the interface, and the same atoms of each slab alone, for up to three pairs of endings. The values are those of the pair with the highest work of separation less the cost of its two cuts, which is the potential's less what the bare slabs gain in DFT.", "check_against_measurements": {"summary": "The works were compared with published values for 30 pairs. The 6 pairs of solid elements, whose values rest on estimated surface energies, were 0.27 J/m² off (root mean square), but the 24 of a metal on a carbide, nitride or boride, mostly measured as liquid drops and then raised by 28% (the median by which the solid metals' calculated surface energies exceed their liquids' measured surface tensions), were 1.3 J/m² too high on average, and their differences hardly beat predicting none (1.15 against 1.26 J/m²). The work functions of 41 faces, nearly all of elements, were 0.31 eV off, and 0.11 eV too low on average. Works between other compounds, and the distance, are unchecked. About a fifth of the library was added after this comparison: most of its magnets, ordered alloys and semimetals, every crystal of over 24 atoms, and those with Pr, Nd or a noble gas.", "properties": {"work of separation": {"bar": "missed, with an error in a change of 1.18 J/m², against a bar of 0.45 and 1.44 for predicting no change", "least_change_taken_as_resolved": "1.45 J/m²"}, "contact potential": {"bar": "missed, with an error in a change of 0.41 eV, against a bar of 0.30 and 0.82 for predicting no change", "least_change_taken_as_resolved": "0.45 eV"}}}, "warnings": ["r²SCAN often makes a magnetic metal's moments too large, as it may MnPt's.", "Nothing tests how far the two crystals would react in time, or whether this interface could be grown. Other faces, endings or oxygen contents can give very different values."], "caution": "Some of these results are doubtful; see the notes after them.", "substrate": {"formula": "SiTe2", "space_group": "P-3m1", "lattice_lengths_A": [3.786, 3.786, 6.783], "face": "(10-10)", "cells_in_the_ending": 1, "outer_planes_before_relaxing": "Te, Si at 1.1 Å, Te at 2.2 Å", "on_the_relaxed_bare_face": "each element's outermost atom lies at a depth of 0.0 Å for Te and 1.5 Å for Si", "bare_work_function_eV": 4.67}, "film": {"formula": "MnPt", "space_group": "P4/mmm", "lattice_lengths_A": [2.826, 2.826, 3.649], "face": "(110)", "cells_in_the_ending": 1, "outer_planes_before_relaxing": "MnPt, MnPt at 2.0 Å", "on_the_relaxed_bare_face": "each element's outermost atom lies at a depth of 0.0 Å for Mn and 0.2 Å for Pt", "note": "The lattice lengths are the unstrained crystal's, and the bare levels the strained film's.", "bare_work_function_eV": 4.5}, "fit": "5 cells of MnPt(110) on 3 of SiTe₂(10-10), with [001] along [1-210], in 77.0 Å² and 96 atoms; the film is strained by +3.8% and +1.8% in the plane and −3.1% along its normal", "values": {"work_of_separation_J_per_m2": 1.81, "shortest_distance_across_A": 2.39, "contact_potential_eV": -0.17}, "standard_errors": {}, "definitions": {"work_of_separation_J_per_m2": "The energy to part the interface into two relaxed slabs, with the film still strained.", "shortest_distance_across_A": "The shortest distance between an atom of the substrate and one of the film.", "contact_potential_eV": "The film's work function less the substrate's, on the bare faces that join."}, "search": ["the learned potential PET-MAD, with D3's dispersion, relaxed 32 placings, and has a work of separation of 2.76 J/m² for this one", "SiTe₂ ends, before relaxing and in one cell of its face, in Te, Si at 1.1 Å, Te at 2.2 Å", "MnPt ends, before relaxing and in one cell of its face, in MnPt, MnPt at 2.0 Å", "MnPt's (110) is (100) on the fcc-like axes that are often used for it", "the potential has no spin, and was given V in place of Mn", "in the search, magnetic MnPt kept its bulk's structure throughout"], "other_endings": [], "bonding": "shortest distance across 2.39 Å (Pt–Si, the film's atom first); contacts within 1.17 times their covalent radii and 0.7 Å of both atoms' shortest: Pt–Si 7.8 per nm² at 2.39–2.45 Å, Mn–Si 5.2 per nm² at 2.44–2.54 Å, Mn–Te 9.1 per nm² at 2.61–3.04 Å, Pt–Te 9.1 per nm² at 2.62–2.85 Å", "magnetism": ["bulk MnPt is antiferromagnetic, with 4.0 µB on Mn, which came lowest from 6 collinear starts in VASP's r²SCAN before it was relaxed, by 72 meV for each magnetic atom; longer and non-collinear orders weren't tried, and the real crystal's may differ", "in our DFT code's spheres, which differ from VASP's, its magnetic atoms nearest the interface have 3.6 to 4.0 µB on Mn, against 4.3 µB on Mn at the bare face; inside the slab they have 4.0 to 4.1 µB on Mn", "MnPt's cells are counted as magnetic ones, and its slab's moments needn't cancel", "with spins started as in the bulk, the joined cell has −1.5 µB, and its parts −0.2"], "moments_of_the_structures_atoms_bohr_magnetons": [-0.0, 0.0, -0.0, -0.0, -0.01, 0.0, -0.0, 0.0, 0.0, -0.01, -0.04, -0.04, 0.0, 0.0, 0.01, 0.0, -0.0, -0.0, 0.01, 0.01, 0.02, 0.0, -0.02, 0.03, 0.0, -0.0, -0.0, 0.0, 0.0, -0.0, 0.0, -0.01, -0.02, 0.0, -0.11, -0.03, 0.0, -4.27, 4.06, -0.04, 0.03, -4.05, 4.06, -0.04, 0.03, -3.98, 3.93, 0.02, 0.0, -4.27, 4.07, -0.04, 0.03, -4.03, 4.01, -0.02, 0.07, -3.96, 3.57, 0.05, 0.0, -4.27, 4.07, -0.04, 0.03, -4.05, 4.04, -0.01, 0.11, -4.0, 3.75, 0.07, 0.01, -4.27, 4.06, -0.04, 0.03, -4.05, 4.05, -0.03, 0.04, -4.03, 4.02, 0.05, 0.0, -4.27, 4.06, -0.05, 0.02, -4.06, 4.06, -0.01, 0.04, -4.11, 4.03, 0.01], "structure": {"cell_A": [[3.786, 0.0, 0.0], [0.0, 20.348, 0.0], [0.0, 0.0, 38.4]], "symbols": "Te Si Te Te Si Te Te Si Te Te Si Te Te Si Te Te Si Te Te Si Te Te Si Te Te Si Te Te Si Te Te Si Te Te Si Te Pt Mn Mn Pt Pt Mn Mn Pt Pt Mn Mn Pt Pt Mn Mn Pt Pt Mn Mn Pt Pt Mn Mn Pt Pt Mn Mn Pt Pt Mn Mn Pt Pt Mn Mn Pt Pt Mn Mn Pt Pt Mn Mn Pt Pt Mn Mn Pt Pt Mn Mn Pt Pt Mn Mn Pt Pt Mn Mn Pt", "substrate_atoms": 36, "positions_from_the_learned_potential_A": [[3.02, 1.32, 7.28], [1.13, 0.65, 8.81], [0.44, 5.19, 9.75], [1.76, 1.76, 11.01], [0.06, 20.29, 12.04], [1.89, 5.17, 13.12], [0.0, 1.61, 14.21], [1.91, 0.09, 15.06], [0.21, 4.99, 16.18], [3.52, 2.15, 19.41], [1.63, 20.04, 20.02], [3.52, 5.45, 19.48], [3.02, 8.11, 7.28], [1.13, 7.43, 8.81], [0.44, 11.98, 9.75], [1.76, 8.55, 11.01], [0.06, 6.73, 12.04], [1.89, 11.96, 13.12], [0.0, 8.39, 14.21], [2.11, 6.64, 15.36], [0.03, 12.13, 16.48], [1.86, 8.44, 17.52], [1.63, 7.91, 19.99], [1.65, 11.65, 19.53], [3.02, 14.89, 7.28], [1.13, 14.21, 8.81], [0.44, 18.76, 9.75], [1.76, 15.33, 11.01], [0.06, 13.51, 12.04], [1.89, 18.74, 13.12], [0.0, 15.18, 14.21], [1.92, 13.49, 15.12], [1.26, 19.55, 17.33], [3.34, 14.88, 17.58], [3.52, 14.12, 19.97], [3.43, 17.46, 19.39], [3.52, 17.99, 31.12], [1.63, 15.96, 31.12], [1.63, 17.99, 29.18], [3.52, 15.96, 29.18], [3.52, 17.99, 27.25], [1.63, 15.96, 27.25], [1.63, 17.99, 25.31], [3.52, 15.96, 25.31], [3.52, 17.99, 23.38], [1.63, 15.96, 23.38], [1.63, 17.99, 21.44], [3.52, 15.96, 21.44], [3.52, 13.92, 31.12], [1.63, 11.89, 31.12], [1.63, 13.92, 29.18], [3.52, 11.89, 29.18], [3.52, 13.92, 27.25], [1.63, 11.89, 27.25], [1.63, 13.92, 25.31], [3.52, 11.89, 25.31], [3.52, 13.92, 23.38], [1.63, 11.89, 23.38], [1.63, 13.92, 21.44], [3.52, 11.89, 21.44], [3.52, 9.85, 31.12], [1.63, 7.82, 31.12], [1.63, 9.85, 29.18], [3.52, 7.82, 29.18], [3.52, 9.85, 27.25], [1.63, 7.82, 27.25], [1.63, 9.85, 25.31], [3.52, 7.82, 25.31], [3.52, 9.85, 23.38], [1.63, 7.82, 23.38], [1.63, 9.85, 21.44], [3.52, 7.82, 21.44], [3.52, 5.78, 31.12], [1.63, 3.75, 31.12], [1.63, 5.78, 29.18], [3.52, 3.75, 29.18], [3.52, 5.78, 27.25], [1.63, 3.75, 27.25], [1.63, 5.78, 25.31], [3.52, 3.75, 25.31], [3.52, 5.78, 23.38], [1.63, 3.75, 23.38], [1.63, 5.78, 21.44], [3.52, 3.75, 21.44], [3.52, 1.71, 31.12], [1.63, 20.02, 31.12], [1.63, 1.71, 29.18], [3.52, 20.02, 29.18], [3.52, 1.71, 27.25], [1.63, 20.02, 27.25], [1.63, 1.71, 25.31], [3.52, 20.02, 25.31], [3.52, 1.71, 23.38], [1.63, 20.02, 23.38], [1.63, 1.71, 21.44], [3.52, 20.02, 21.44]], "relaxed_positions_A": [[3.02, 1.32, 7.28], [1.13, 0.65, 8.81], [0.44, 5.19, 9.75], [1.76, 1.76, 11.01], [0.06, 20.29, 12.04], [1.89, 5.17, 13.12], [0.0, 1.61, 14.21], [1.9, 0.1, 15.04], [0.14, 5.02, 16.3], [3.57, 2.16, 19.45], [1.78, 20.03, 19.79], [3.61, 5.91, 19.53], [3.02, 8.11, 7.28], [1.13, 7.43, 8.81], [0.44, 11.98, 9.75], [1.76, 8.55, 11.01], [0.06, 6.73, 12.04], [1.89, 11.96, 13.12], [0.0, 8.39, 14.21], [2.04, 6.62, 15.36], [0.05, 12.1, 16.49], [1.86, 8.62, 17.34], [1.72, 8.57, 19.84], [1.74, 11.47, 19.49], [3.02, 14.89, 7.28], [1.13, 14.21, 8.81], [0.44, 18.76, 9.75], [1.76, 15.33, 11.01], [0.06, 13.51, 12.04], [1.89, 18.74, 13.12], [0.0, 15.18, 14.21], [1.93, 13.46, 15.17], [1.35, 19.36, 17.22], [3.28, 14.86, 17.73], [3.62, 14.22, 20.11], [3.34, 17.37, 19.34], [3.6, 18.24, 31.2], [1.7, 16.2, 31.2], [1.7, 18.24, 29.26], [3.6, 16.2, 29.26], [3.6, 18.24, 27.33], [1.7, 16.2, 27.33], [1.7, 18.27, 25.37], [3.59, 16.24, 25.39], [3.59, 18.28, 23.39], [1.7, 16.22, 23.49], [1.64, 18.09, 21.42], [3.58, 16.09, 21.61], [3.6, 14.17, 31.2], [1.7, 12.13, 31.2], [1.7, 14.17, 29.26], [3.6, 12.13, 29.26], [3.6, 14.17, 27.33], [1.7, 12.13, 27.33], [1.7, 14.17, 25.43], [3.59, 12.12, 25.41], [3.59, 14.16, 23.56], [1.7, 12.13, 23.46], [1.7, 14.16, 21.68], [3.59, 12.23, 21.43], [3.6, 10.1, 31.2], [1.7, 8.06, 31.2], [1.7, 10.1, 29.26], [3.6, 8.06, 29.26], [3.6, 10.1, 27.33], [1.7, 8.06, 27.33], [1.7, 10.08, 25.41], [3.6, 8.05, 25.38], [3.59, 10.09, 23.49], [1.7, 8.05, 23.42], [1.7, 10.12, 21.72], [3.6, 8.08, 21.3], [3.6, 6.03, 31.2], [1.7, 4.0, 31.2], [1.7, 6.03, 29.26], [3.6, 4.0, 29.26], [3.6, 6.03, 27.33], [1.7, 4.0, 27.33], [1.7, 6.03, 25.39], [3.6, 3.99, 25.38], [3.6, 6.03, 23.44], [1.71, 4.01, 23.43], [1.71, 5.99, 21.53], [3.6, 4.01, 21.49], [3.6, 1.96, 31.2], [1.7, 20.27, 31.2], [1.7, 1.96, 29.26], [3.6, 20.27, 29.26], [3.6, 1.96, 27.33], [1.7, 20.27, 27.33], [1.7, 1.95, 25.38], [3.6, 20.28, 25.35], [3.6, 1.96, 23.43], [1.72, 20.27, 23.35], [1.71, 2.07, 21.51], [3.67, 20.38, 21.23]], "largest_force_eV_per_A": 0.039}, "notes_on_the_results": {"warnings": ["The joined cell has rearranged, moving an atom of Si in SiTe₂ by 2.8 Å, and another search could end elsewhere.", "In the joined cell, through much of the slab of SiTe₂, some distances between neighbours have changed by about 0.3 Å beyond any strain, so it may no longer have the structure that is named."]}, "run_times": ["structure search with the learned potential PET-MAD and D3 (96 atoms): 208 s on 16 vCPUs (AMD EPYC).", "r²SCAN+rVV10 relaxation of a slab in our DFT code, 3 runs (36 to 96 atoms): 141 to 3,249 s each on 16 vCPUs (Intel Xeon).", "r²SCAN+rVV10 single point of a slab in our DFT code (96 atoms): 119 s on 60 vCPUs (AMD EPYC).", "r²SCAN+rVV10 single point of a slab in our DFT code, 2 runs (36 to 60 atoms): 39 to 90 s each on 16 vCPUs (Intel Xeon)."]}